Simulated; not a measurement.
{"formula": "GeSi", "space_group": "F-43m", "property": "phonon spectrum", "method": {"name": "harmonic phonons by finite displacements in r²SCAN", "program": "The DFT code for the forces and phonopy 4.13 for the interpolation, with our own scripts for the force constants and sums", "known_error": "In our tests of r²SCAN on insulators without moments, the highest optical frequency at Γ, without any longitudinal shift, was typically 1.3% from the measured one (91 crystals) and the entropy at 298 K 1.2% (62), with nine in ten within about 6 and 4%, but one soft polar mode was 30% too low."}, "notes": ["The force constants are from frozen waves at 11 distinct wavevectors, on a superlattice that is at least 19 Å across.", "The LO–TO splitting is from Born charges and ε∞ found by perturbation theory with r²SCAN.", "The sums over the modes are given whether or not the crystal survives to each temperature, and leave out anharmonicity and thermal expansion.", "An instability between the calculated wavevectors could be missed, as could a weak one to a uniform strain.", "The Debye temperature is that of a Debye spectrum with the same mean frequency, and can lie far from the usual one, which rests on the sound waves.", "The dispersion's lines are in the reciprocal axes of the conventional cell, and run from Γ up to the wave that doubles the primitive cell. A point with * is interpolated, which is least sure for the lowest branches, and can make a real mode imaginary. At ζ = 0 the longitudinal modes have their shift for that direction."], "values": {"has_imaginary_modes": false, "highest_frequency_cm-1": 415, "optical_frequencies_at_gamma_cm-1": [415, 415, 415], "frequencies_at_zone_boundary_cm-1": {"L": [84, 84, 236, 392, 398, 398], "X": [110, 110, 245, 377, 377, 407]}, "dispersion_cm-1": {"(ζ, 0, 0)": {"ζ = 0": [0, 0, 0, 415, 415, 415], "ζ = 1/4*": [62, 62, 90, 405, 405, 412], "ζ = 1/2": [96, 96, 170, 386, 386, 413], "ζ = 3/4*": [106, 106, 223, 378, 378, 406], "ζ = 1": [110, 110, 245, 377, 377, 407]}, "(ζ, ζ, 0)": {"ζ = 0": [0, 0, 0, 415, 415, 415], "ζ = 1/4": [67, 86, 125, 398, 404, 405], "ζ = 1/2": [103, 143, 193, 363, 387, 403], "ζ = 3/4": [112, 155, 222, 354, 378, 403], "ζ = 1": [110, 110, 245, 377, 377, 407]}, "(ζ, ζ, ζ)": {"ζ = 0": [0, 0, 0, 415, 415, 415], "ζ = 1/8*": [45, 45, 86, 408, 410, 410], "ζ = 1/4*": [71, 71, 161, 397, 402, 402], "ζ = 3/8*": [81, 81, 215, 393, 398, 398], "ζ = 1/2": [84, 84, 236, 392, 398, 398]}}, "density_of_states": {"bin_width_cm-1": 25, "percent_of_modes": [0, 0, 2, 7, 14, 9, 4, 3, 9, 2, 0, 0, 0, 1, 9, 23, 16]}, "mean_frequency_cm-1": 264, "mean_frequency_by_element_cm-1": {"Ge": 191, "Si": 338}, "debye_temperature_of_the_mean_frequency_K": 507, "widest_gap_cm-1": 100, "branch_groups": [{"branches": 3, "range_cm-1": [0, 245], "kinetic_energy_percent": {"Ge": 82, "Si": 18}}, {"branches": 3, "range_cm-1": [345, 415], "kinetic_energy_percent": {"Si": 82, "Ge": 18}}], "zero_point_energy_meV_per_atom": 49.1, "vibrational_free_energy_meV_per_atom": {"50 K": 49, "100 K": 47, "200 K": 35, "298 K": 13, "600 K": -91, "1000 K": -287}, "vibrational_entropy_J_per_K_mol_atoms": {"50 K": 1.8, "100 K": 6.7, "200 K": 16.6, "298 K": 24.6, "600 K": 40.6, "1000 K": 53.0}, "isochoric_heat_capacity_J_per_K_mol_atoms": {"50 K": 4.3, "100 K": 10.4, "200 K": 18.2, "298 K": 21.4, "600 K": 24.0, "1000 K": 24.6}, "isochoric_specific_heat_at_298_K_J_per_g_K": 0.424, "mean_on_site_force_constant_N_per_m": {"Ge": 202, "Si": 207}, "rms_displacement_along_one_axis_at_298_K_Å": {"Ge": 0.077, "Si": 0.078}, "rms_displacement_along_one_axis_at_0_K_Å": {"Ge": 0.04, "Si": 0.048}}, "measured": ["Measured on Si0.5Ge0.5 (diamond-type random alloy, Fd-3m): highest zone-centre phonon 490 cm⁻¹ (film, 300 K, Raman scattering)."], "structure": {"cell": {"a": 5.545}, "sites": [["Ge", "4a", 0, 0, 0], ["Si", "4c", 0.25, 0.25, 0.25]], "relaxed_in": "r²SCAN", "starting_structure": "a calculated one from the Materials Project"}, "ground_state": {"method": "r²SCAN", "program": "dft", "energy_above_hull_meV_per_atom": 13, "magnetic_order": "none"}, "notes_on_the_results": {"notes": ["The optical frequencies at Γ are without the shift of the longitudinal modes, which takes none above the highest.", "The zone's boundary is listed only where a wave doubles the cell. The softest mode there has 75% of its kinetic energy on Ge and 25% on Si, and moves the atoms mostly across the wavevector.", "The remaining notes are on the crystal's structure and ground state.", "At its size, the gap in r²SCAN is typically 20 to 40% too narrow, by our tests, and can be under half the real one."]}, "run_times": {"this_property": ["r²SCAN single point, 3 runs (2 atoms, 2,048 k-points): 5 to 15 s each on 4 vCPUs (AMD EPYC), summing to 32 s.", "r²SCAN single point, 21 runs: from 7 s (4 atoms, 1,024 k-points) to 33 s (16 atoms, 256 k-points) on 16 vCPUs (AMD EPYC), summing to 7.8 min.", "r²SCAN DFPT permittivity and Born charges with their ground state (2 atoms, 7×7×7 k-mesh, 10×10×10 k-mesh for the density and further k-points of its own for the field's response): 20 s on 4 vCPUs (Intel Xeon Platinum 8488C).", "phonopy, phonon spectrum and thermal properties from given force constants (2 atoms): 1 s on 4 vCPUs (Intel Xeon).", "phonopy, phonon density of states from given force constants (2 atoms): 2 s on 4 vCPUs (AMD EPYC).", "phonopy, phonon dispersion from given force constants (2 atoms): 1 s on 4 vCPUs (AMD EPYC).", "Together these used 2.2 vCPU-hours."]}}